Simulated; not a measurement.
{"formula": "Sc2CoCu2", "space_group": "I4/mmm", "property": "relaxed structure and formation energy", "method": {"name": "r²SCAN", "program": "dft", "known_error": "On magnetic metals in our tests, it missed measured formation enthalpies by 0.08 eV per atom and volumes by 2% on average. Its competing phases and elements may have used one too. Put on one zero, their energies agreed within 0.13 meV per atom in nine of ten, but about one magnetic run in fifty ended in another state."}, "notes": ["A learned potential took the relaxation's first steps, and DFT finished it. No distortion of lower symmetry was looked for, except any that an order of spins or orbitals brings, so the crystal may be unstable against one.", "The hull is built from a list of measured and predicted phases of these elements, in the same method. Most of those were relaxed by a learned potential and then loosely by DFT, which in a few left the potential's cell as it was.", "In our tests the cohesive energies of 22 transition metals missed by 0.4 eV per atom on average, and a compound carries its elements' errors in proportion.", "The states at the Fermi level are averaged over about 0.1 eV.", "Our list of phases has no other structure of this formula, so none was compared.", "r²SCAN puts the magnetic metals Cr, Fe and Co too low in energy beside many of their compounds, so one that has been made can seem unstable, most of all where that element is among its competing phases. In our tests, the formation energies of CoSb, Co₂P, Zr₂Co, HfCo₂, FeGe, FeSi and Cr₃Si lay about 0.1 to 0.2 eV per atom above measured ones, but those of Pt's alloys with Cr or Fe (CrPt₃, FePt, FePt₃ and Fe₃Pt) lay about as far below.", "r²SCAN can give a metal moments that are too large, or that the real one lacks, and can choose the wrong order."], "caution": "Some of these results are doubtful; see the notes after them.", "values": {"formation_energy_eV_per_atom": -0.274, "energy_above_hull_meV_per_atom": 0, "cohesive_energy_eV_per_atom": 4.39, "band_gap_eV": 0.0, "states_at_fermi_level_per_eV_per_atom": 0.38, "unenhanced_sommerfeld_coefficient_mJ_per_K2_per_mol_of_atoms": 0.9, "density_g_per_cm3": 6.05, "volume_Å3_per_atom": 15.14, "magnetic_order": "ferromagnetic", "kind_of_order_is_decided_in_this_method": false, "net_moment_μB_per_formula_unit": 0.32, "dimensions_of_bonding": 3, "is_polar": false, "nearest_neighbours_Å": {"Cu–Cu": 2.55, "Sc–Co": 2.72}, "neighbours": {"Sc": "4 Co at 2.72 Å, 5 Cu (4 at 2.76 and 1 at 2.77 Å) and 5 Sc (1 at 3.04 and 4 at 3.20 Å)", "Co": "8 Sc at 2.72 Å, 2 Cu at 3.11 Å and 4 Co at 3.20 Å", "Cu": "4 Cu at 2.55 Å, 5 Sc (4 at 2.76 and 1 at 2.77 Å) and 1 Co at 3.11 Å"}, "lowest_mixture_of_other_formulas": [{"formula": "ScCu2", "space_group": "I4/mmm", "share_of_atoms": 0.45, "formation_energy_eV_per_atom": -0.245, "structure_is_from": "the Materials Project"}, {"formula": "Sc2CoCu", "space_group": "P4/mmm", "share_of_atoms": 0.4, "formation_energy_eV_per_atom": -0.294, "structure_is_from": "Alexandria"}, {"formula": "ScCo2", "space_group": "Fd-3m", "share_of_atoms": 0.15, "formation_energy_eV_per_atom": -0.275, "structure_is_from": "the Materials Project"}], "energy_above_that_mixture_meV_per_atom": -5}, "structure": {"cell": {"a": 3.199, "c": 14.799}, "sites": [["Sc", "4e", 0, 0, 0.3974], ["Co", "2a", 0, 0, 0], ["Cu", "4e", 0, 0, 0.21]], "relaxed_in": "r²SCAN", "before_relaxation": {"source": "a guess, made by putting other elements into another crystal's structure, and relaxing or resizing it with learned potentials", "space_group": "I4/mmm", "cell": {"a": 3.206, "c": 14.843}, "sites": [["Sc", "4e", 0, 0, 0.3972], ["Co", "2a", 0, 0, 0], ["Cu", "4e", 0, 0, 0.2095]]}}, "notes_on_the_results": {"notes": ["The formation energy is relative to hcp Sc (ferromagnetic in r²SCAN, unlike the real metal; the moments lower it by about 40 meV per atom), ferromagnetic fcc Co (lower in r²SCAN than its usual form) and fcc Cu.", "The relaxed crystal is itself among the listed phases, one built by analogy with a form of Sc₂PdCu₂.", "The magnetic order is undecided, since the lowest states are too close to rank with confidence."]}, "run_times": {"relaxation_and_ground_state": ["The learned potential PET-OMat, first guess at the structure, which DFT may not use (5 atoms): 10 s on 4 vCPUs (AMD EPYC).", "r²SCAN single point, 7 runs: from 7 s (5 atoms, 576 k-points, light settings) to 34 s (10 atoms, 288 k-points, spin-polarised, light settings) on 4 vCPUs (AMD EPYC), summing to 2.2 min.", "r²SCAN single point, 3 runs (spin-polarised, light settings): from 9 s (10 atoms, 288 k-points) to 26 s (20 atoms, 144 k-points) on 16 vCPUs (AMD EPYC), summing to 56 s.", "r²SCAN relaxation (5 atoms, 512 k-points, spin-polarised, 5 steps): 20 s on 4 vCPUs (AMD EPYC).", "r²SCAN relaxation (10 atoms, 576 k-points, spin-polarised, 7 steps): 20 s on 16 vCPUs (AMD EPYC).", "r²SCAN single point with band energies (5 atoms, 1,152 k-points, bands at 255 k-points, spin-polarised): 14 s on 16 vCPUs (AMD EPYC).", "Together these used 35 vCPU-minutes."]}}